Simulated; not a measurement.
{"formula": "LiH", "space_group": "Fm-3m", "property": "point defect", "of": {"defect": "Zn on Li's site"}, "method": {"name": "r²SCAN supercell at one k-point, searched from several starting structures in PBEsol, corrected for its size, and set against HSE06's band edges", "program": "VASP 6.6.1, with our DFT code for the band edges and the permittivity, and pydefect 0.10.1 for the correction"}, "notes": ["Charges from +1 to −1 were calculated, in a supercell of 96 atoms whose images lie 9.8 Å apart. There, at one mean-value k-point, away from Γ, VASP relaxed ten defect structures with PBEsol, and then, with r²SCAN, the best at each charge that the defect held. A relaxation stops, often at its first step in the second functional, once it is predicted to gain under 4 meV more in the first or 8 meV in the second, and that gain is counted. One that runs out of steps may have up to 50 meV left. The size correction (after Kumagai and Oba) uses a static permittivity of 13.4.", "Aligned by the mean electrostatic potential, HSE06's valence-band top lies 0.40 eV below r²SCAN's, and its conduction-band bottom 0.07 eV below r²SCAN's, whose gap is 3.64 eV with the supercell's settings. Unless it is said below, a deep level stays put while those edges move, so its depth changes by that edge's shift.", "The remaining notes are on the crystal's structure and ground state.", "The gap in r²SCAN is typically 20 to 30% too narrow, by our tests."], "caution": "Some of these results are doubtful; see the notes after them.", "values": {"host_band_gap_eV": 3.97, "stable_charges": [1, -1], "further_charges_may_be_stable": true, "transition_levels": [{"charges": "+1/-1", "above_valence_band_eV": 3.93, "below_conduction_band_eV": 0.04}], "formation_energy_with_fermi_level_at_valence_band_top_eV": {"+1": -0.99, "-1": 6.87}, "formation_energy_with_fermi_level_in_mid_gap_eV": 1.0, "growth_for_these_energies": {"favours_the_defect": "most", "chemical_potentials_from_elements_at_0_K_eV": {"Zn": -0.2, "Li": -0.23}, "in_equilibrium_with": ["H₂ gas at 1000 K and 1 bar", "solid Li₃Zn₄ (structure by analogy)"]}}, "structure": {"cell": {"a": 4.005}, "sites": [["Li", "4a", 0, 0, 0], ["H", "4b", 0.5, 0.5, 0.5]], "relaxed_in": "r²SCAN", "starting_structure": "a measured one, of the deuterated compound, from the Crystallography Open Database"}, "ground_state": {"method": "r²SCAN", "program": "our DFT code", "energy_above_hull_meV_per_atom": 0, "magnetic_order": "none"}, "notes_on_the_results": {"notes": ["The level (+1/−1) takes more than one electron at once, but there the charge 0 lies 0.02 eV higher by a hydrogen-like estimate, so near that a negative U isn't shown.", "At a charge of +1, it has 6 H at 1.86 Å, where Li had 6 H at 2.00 Å. At a charge of −1, it has 5 H at 1.94 to 2.21 Å, where Li had 6 H at 2.00 Å (of which 1 H is now 2.57 Å away).", "H₂ is taken as no richer than at 1000 K and 1 bar, and all else is at 0 K. With the Fermi level less than 0.99 eV above the valence-band top its energy is below zero, so it would form until it had pushed the Fermi level back.", "The level (+1/−1) lies so near the conduction-band bottom that the charge −1 may not be stable. Only the nearest neighbours are listed, so longer bonds may be left out. HSE06 often makes so wide a gap too narrow, by a few tenths of an eV or, in the widest, by over 2 eV, so levels may lie further from one edge or both than is given, and one just inside the true gap may be missed. The edges' error also passes into the formation energies of charged states, and of those with a shallow or localised carrier.", "The remaining notes are on the crystal's structure and ground state.", "Its volume ends 5% smaller than in the measured structure from which it began, which is beyond the usual error."], "on_the_method": {"known_error": "Twenty donors' levels were 0.15 eV from measured ones on average, but the seven deeper than 0.1 eV were 0.4 off and the worst 1.4; formation energies were 0.5 eV off for Schottky and Frenkel pairs, nearly all in halides, and a like calculation of neutral oxygen vacancies was 0.8 eV off."}}, "run_times": {"this_property": ["Our DFT code, r²SCAN single point (2 atoms, 8×8×8 k-mesh): 3 s on 4 vCPUs (Intel Xeon).", "Our DFT code, HSE06 single point with band energies (2 atoms, 7×7×7 k-mesh, bands at 1 k-point): 3 s on 16 vCPUs (Intel Xeon).", "Our DFT code, r²SCAN single point with band energies (2 atoms, 10×10×10 k-mesh, bands at 4 k-points): 3 s on 4 vCPUs (Intel Xeon).", "Our DFT code, r²SCAN DFPT Γ-point phonons, permittivity and Born charges with their ground state (2 atoms, 8×8×8 k-mesh, 12×12×12 k-mesh for the density and further k-points of its own for the field's response): 8 s on 4 vCPUs (Intel Xeon).", "pydefect, finite-size charge corrections, 10 runs: 2 to 3 s each on 4 vCPUs (Intel Xeon), summing to 21 s.", "Its runs, timed or not, include those on the perfect crystal, and any on an element, but not those behind its hull of competing phases."]}}